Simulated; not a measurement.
{"formula": "Rh2IrZn8", "space_group": "Immm", "property": "plasma frequency and Fermi velocity", "method": {"name": "r²SCAN", "program": "The DFT code and BoltzTraP2 26.3.1", "known_error": "In our tests on 28 metals, its plasma frequencies missed the measured ones by 13% in the median and were mostly too high, most of all in the magnets Fe and FeSn, at 1.7 and 2.6 times the measured."}, "notes": ["BoltzTraP2 interpolated the bands from 560 irreducible k-points. The sums over the Fermi surface are at 300 K, without spin–orbit coupling. The plasma frequency is Drude's, unscreened. All electrons are taken to have one mean free path λ, which isn't calculated. Correlations that make electrons heavier are left out."], "structure": {"cell": {"a": 4.104, "b": 6.695, "c": 11.207}, "sites": [["Rh", "4i", 0, 0, 0.2863], ["Ir", "2a", 0, 0, 0], ["Zn", "4h", 0, 0.1872, 0.5], ["Zn", "4j", 0.5, 0, 0.1448], ["Zn", "8l", 0, 0.3004, 0.1438]], "relaxed_in": "r²SCAN", "starting_structure": "a calculated one from the Alexandria database"}, "values": {"plasma_frequency_eV": 4.77, "rms_fermi_velocity_1e5_m_per_s": 7.13, "resistivity_times_mean_free_path_1e-16_ohm_m2": 16.0, "lowest_plasma_frequency_eV": 3.25, "highest_plasma_frequency_eV": 6.33, "resistivity_times_mean_free_path_along_best_axis_1e-16_ohm_m2": 9.15, "resistivity_times_mean_free_path_along_worst_axis_1e-16_ohm_m2": 33.2}, "ground_state": {"method": "r²SCAN", "program": "dft", "energy_above_hull_meV_per_atom": 53, "magnetic_order": "none"}, "notes_on_the_results": {"notes": ["The plasma frequency is 6.33 eV along a, 4.22 along b and 3.25 along c, with a root mean square of 4.77. On their own k-mesh, these sums have 0.24 states per eV and atom at the Fermi level.", "The resistivity times λ is 9.15 × 10⁻¹⁶ Ω m² along a, 20.8 along b and 33.2 along c, with a harmonic mean of 16.0."]}, "run_times": {"this_property": ["r²SCAN single point with band energies, 5 runs (11 atoms, 300 k-points): from 12 s (bands at 98 k-points) to 20 s (bands at 320 k-points) on 16 vCPUs (AMD EPYC), summing to 81 s.", "BoltzTraP2, band interpolation and Boltzmann transport, 3 runs (11 atoms, 6 bands): from 7 s (98 irreducible k-points) to 9 s (560 irreducible k-points) on 4 vCPUs (AMD EPYC), summing to 24 s.", "Together these used 23 vCPU-minutes."]}}